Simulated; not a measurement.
{"formula": "CuAuBr4", "space_group": "C2/c", "property": "Mössbauer parameters", "of": {"nucleus": "197Au"}, "method": {"name": "r²SCAN+rVV10", "program": "dft", "known_error": "Those of linear gold(I) were 11 to 38% too small, and those of square-planar gold(III) up to 1.9 mm/s off, most of all where the measured one is near zero."}, "notes": ["Spin–orbit coupling is left out, which can move the gradients at and beside Au. In our tests it moved some heavy elements' by next to nothing, and Bi's in Bi₂Se₃ by over half.", "Where the asymmetry is near 1, the signs and Vzz's axis say little.", "The remaining notes are on the crystal's structure and ground state.", "r²SCAN binds monovalent Cu in halides too weakly against divalent Cu and the metal, by 0.3 to 0.5 eV for each Cu atom in our tests against measurement. So it makes the real CuCl, CuBr and CuI unstable, and halides with less Cu too stable.", "r²SCAN+rVV10 puts Cu's and Ag's filled d levels too high, so such a compound's gap is typically 1 to 2 eV too narrow, and can close."], "values": {"sites": {"Au": {"isomer_shift_mm_per_s": null, "quadrupole_splitting_mm_per_s": -0.45, "Vzz_1e21_V_per_m2": -3.72, "asymmetry": 0.91, "Vzz_axis": "towards a neighbouring Br"}}}, "structure": {"cell": {"a": 12.936, "b": 4.172, "c": 12.971, "beta": 109.7}, "sites": [["Cu", "4e", 0, 0.4366, 0.25], ["Au", "4a", 0, 0, 0], ["Br", "8f", 0.1171, 0.3377, 0.6546], ["Br", "8f", 0.125, 0.1194, 0.3967]], "relaxed_in": "r²SCAN+rVV10", "starting_structure": "a calculated one, made by putting other elements into a structure from the Materials Project or the Crystallography Open Database and relaxing it with the learned potential PET-OMat"}, "ground_state": {"method": "r²SCAN+rVV10", "program": "dft", "energy_above_hull_meV_per_atom": 28, "magnetic_order": "none"}, "notes_on_the_results": {"notes": ["The parameters are for atoms at rest. Velocities are for the γ ray of 77.3 keV. The splitting has the sign of eQVzz, for the ground level's tabulated quadrupole moment Q of +547 mb (Stone, IAEA, INDC(NDS)-0833, 2021).", "At Au the isomer shift comes out as −0.22 mm/s.", "By Löwdin's projections in the DFT code, Au's d orbitals hold 9.42 electrons, and dxy + dx²−y² − (dxz + dyz)/2 − dz² is +0.23, with z along the axis of Vzz. These counts move charge from anions to cations, so they compare only between sites with like neighbours, and to about 0.03 electron. A positive imbalance makes Vzz more positive, but uneven p orbitals, which aren't counted, often outweigh it.", "The isomer shift is against a source in Pt, from the density at the nucleus by a straight line that is fitted to the measured shifts of 12 sites. It misses those by nearly a fifth of their range, so the shift isn't given as a value.", "The remaining notes are on the crystal's structure and ground state.", "Another structure of this formula, one from Alexandria in space group C2/c too but with its atoms arranged differently, lies 13 meV per atom below the crystal."]}, "run_times": {"this_property": ["r²SCAN+rVV10 single point with electric field gradients (12 atoms, 576 k-points): 97 s on 4 vCPUs (Intel Xeon).", "r²SCAN+rVV10 single point with electric field gradients on a coarser k-mesh as a check (12 atoms, 288 k-points): 72 s on 4 vCPUs (Intel Xeon).", "r²SCAN+rVV10 single point (12 atoms, 288 k-points): 31 s on 16 vCPUs (Intel Xeon).", "Together these used 20 vCPU-minutes."]}}